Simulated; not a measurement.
{"formula": "NbFeNiGa", "space_group": "I-4m2", "property": "relaxed structure and formation energy", "method": {"name": "r²SCAN", "program": "dft", "known_error": "On magnetic metals in our tests, it missed measured formation enthalpies by 0.08 eV per atom and volumes by 2% on average. Its competing phases and elements may have used any of our builds. Put on one zero, their energies agreed within 0.13 meV per atom in nine of ten, but about one magnetic run in fifty ended in another state."}, "notes": ["A learned potential took the relaxation's first steps, and DFT finished it. No distortion of lower symmetry was looked for, except any that an order of spins or orbitals brings, so the crystal may be unstable against one.", "The hull is built from a list of measured and predicted phases of these elements, in the same method. Most of those were relaxed by a learned potential and then loosely by DFT, which in a few left the potential's cell as it was.", "In our tests the cohesive energies of 22 transition metals missed by 0.4 eV per atom on average, and a compound carries its elements' errors in proportion.", "The states at the Fermi level are averaged over about 0.1 eV.", "Our list of phases has no other structure of this formula, so none was compared.", "r²SCAN puts the magnetic metals Cr, Fe and Co too low in energy beside many of their compounds, so one that has been made can seem unstable, most of all where that element is among its competing phases. In our tests, the formation energies of CoSb, Co₂P, Zr₂Co, HfCo₂, FeGe, FeSi and Cr₃Si lay about 0.1 to 0.2 eV per atom above measured ones, but those of Pt's alloys with Cr or Fe (CrPt₃, FePt, FePt₃ and Fe₃Pt) lay about as far below.", "r²SCAN can give a metal moments that are too large, or that the real one lacks, and can choose the wrong order."], "caution": "Some of these results are doubtful; see the notes after them.", "structure": {"cell": {"a": 4.211, "c": 5.999}, "sites": [["Nb", "2a", 0, 0, 0], ["Fe", "2c", 0, 0.5, 0.25], ["Ni", "2d", 0, 0.5, 0.75], ["Ga", "2b", 0, 0, 0.5]], "relaxed_in": "r²SCAN", "before_relaxation": {"source": "a calculated one from the Alexandria database", "space_group": "I-4m2", "cell": {"a": 3.908, "c": 6.969}, "sites": [["Nb", "2a", 0, 0, 0], ["Fe", "2c", 0, 0.5, 0.25], ["Ni", "2d", 0, 0.5, 0.75], ["Ga", "2b", 0, 0, 0.5]]}}, "values": {"formation_energy_eV_per_atom": -0.245, "energy_above_hull_meV_per_atom": 85, "cohesive_energy_eV_per_atom": 4.89, "band_gap_eV": 0.0, "states_at_fermi_level_per_eV_per_atom": 0.55, "unenhanced_sommerfeld_coefficient_mJ_per_K2_per_mol_of_atoms": 1.3, "density_g_per_cm3": 8.65, "volume_Å3_per_atom": 13.3, "magnetic_order": "antiferromagnetic", "kind_of_order_is_decided_in_this_method": true, "net_moment_μB_per_formula_unit": 0.0, "dimensions_of_bonding": 3, "is_polar": false, "nearest_neighbours_Å": {"Fe–Ga": 2.59, "Nb–Fe": 2.59, "Nb–Ni": 2.59}, "neighbours": {"Nb": "4 Fe at 2.59 Å, 4 Ni at 2.59 Å and 6 Ga (4 at 2.98 and 2 at 3.00 Å)", "Fe": "4 Nb at 2.59 Å, 4 Ga at 2.59 Å and 6 Ni (4 at 2.98 and 2 at 3.00 Å)", "Ni": "4 Nb at 2.59 Å, 4 Ga at 2.59 Å and 6 Fe (4 at 2.98 and 2 at 3.00 Å)", "Ga": "4 Fe at 2.59 Å, 4 Ni at 2.59 Å and 6 Nb (4 at 2.98 and 2 at 3.00 Å)"}, "lowest_mixture_of_other_formulas": [{"formula": "NbNiGa", "space_group": "F-43m", "share_of_atoms": 0.688, "formation_energy_eV_per_atom": -0.438, "structure_is_from": "Alexandria"}, {"formula": "Fe15Ni", "space_group": "Pm-3m", "share_of_atoms": 0.267, "formation_energy_eV_per_atom": -0.029, "structure_is_by_analogy": true}, {"formula": "Nb2NiGa3", "space_group": "P6_3/mmc", "share_of_atoms": 0.025, "formation_energy_eV_per_atom": -0.478, "structure_is_from": "Alexandria"}, {"formula": "Nb3Ga2", "space_group": "P4/mbm", "share_of_atoms": 0.021, "formation_energy_eV_per_atom": -0.449, "structure_is_from": "the Materials Project"}], "energy_above_that_mixture_meV_per_atom": 85}, "notes_on_the_results": {"notes": ["The crystal's relaxation moved far from the starting structure.", "The crystal's structure is within 0.1 Å of space group F-43m.", "The formation energy is relative to bcc Nb, ferromagnetic bcc Fe, ferromagnetic fcc Ni and α-Ga."]}, "run_times": {"relaxation_and_ground_state": ["The learned potential PET-OMat, first guess at the structure, which DFT may not use (4 atoms): 5 s on 4 vCPUs (AMD EPYC).", "r²SCAN single point, 19 runs: from 5 s (4 atoms, 1,024 k-points, light settings) to 77 s (8 atoms, 810 k-points, spin-polarised) on 4 vCPUs (Intel Xeon), summing to 9.8 min.", "r²SCAN single point (8 atoms, 2,048 k-points, spin-polarised): 43 s on 16 vCPUs (Intel Xeon).", "r²SCAN relaxation, 3 runs (4 atoms, spin-polarised): from 15 s (9×9×9 k-mesh, 4 steps) to 62 s (800 k-points, 8 steps) on 4 vCPUs (Intel Xeon), summing to 1.8 min.", "r²SCAN relaxation, 4 runs (spin-polarised): from 7 s (4 atoms, 16×16×16 k-mesh, 4 steps) to 23 s (8 atoms, 384 k-points, 5 steps) on 16 vCPUs, summing to 65 s.", "r²SCAN single point, 4 runs (4 atoms, spin-polarised, light settings): from 22 s (864 k-points) to 46 s (800 k-points) on 4 vCPUs (Intel Xeon), summing to 2.2 min.", "r²SCAN single point with band energies (8 atoms, 2,048 k-points, bands at 207 k-points, spin-polarised): 44 s on 16 vCPUs (Intel Xeon).", "Together these used 97 vCPU-minutes."]}}